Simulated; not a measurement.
{"formula": "EuCdB5O10", "space_group": "P2_1/c", "property": "band gap", "method": {"name": "HSE06, without phonons or spin–orbit coupling", "program": "dft", "known_error": "We have no test on trivalent europium, whose empty 4f level may set the gap, and in our tests on three chalcogenides of divalent europium, whose gaps start from 4f levels, HSE06 was 1 to 1.5 eV narrower than the measured gap."}, "notes": ["The least direct gap is taken within one spin.", "HSE06 with spin–orbit coupling isn't set up here for magnets.", "Spin–orbit coupling, which is left out, splits a partly filled f shell, and may change this gap markedly.", "Coordinates of k are in the reciprocal axes of the conventional cell.", "The remaining notes are on the crystal's structure and ground state.", "r²SCAN puts Eu's filled 4f levels too high, which narrows the gap of a compound of divalent Eu or closes it, and its volume can be 5% too small. It also binds trivalent Eu too weakly, by about 0.6 eV for each Eu atom beyond its usual error, in our test against measurement.", "r²SCAN can choose the wrong magnetic order, or give one to a crystal that really has none."], "caution": "The crystal's structure or ground state is in some doubt; see the notes after the results.", "structure": {"cell": {"a": 8.64, "b": 7.885, "c": 12.693, "beta": 131.22}, "sites": [["Eu", "4e", 0.0409, 0.1786, 0.2378], ["Cd", "4e", 0.4735, 0.5938, 0.8718], ["B", "4e", 0.0783, 0.6752, 0.5956], ["B", "4e", 0.1446, 0.6066, 0.9903], ["B", "4e", 0.2788, 0.0286, 0.0572], ["B", "4e", 0.3329, 0.5738, 0.2491], ["B", "4e", 0.4683, 0.1767, 0.9051], ["O", "4e", 0.0199, 0.7337, 0.9737], ["O", "4e", 0.1002, 0.1114, 0.9249], ["O", "4e", 0.1237, 0.5623, 0.8783], ["O", "4e", 0.1863, 0.7062, 0.2187], ["O", "4e", 0.2215, 0.535, 0.6376], ["O", "4e", 0.2898, 0.5335, 0.1182], ["O", "4e", 0.3059, 0.0813, 0.7977], ["O", "4e", 0.3329, 0.62, 0.5118], ["O", "4e", 0.4114, 0.1683, 0.4192], ["O", "4e", 0.4574, 0.1384, 0.1467]], "relaxed_in": "r²SCAN", "starting_structure": "a measured one from the Crystallography Open Database"}, "values": {"band_gap_eV": 2.79, "gap_type": "indirect, but nearly direct", "valence_top_at": "zone-boundary point k = (0.5, 0.5, 0)", "conduction_bottom_at": "Γ", "least_direct_gap_eV": 2.81, "least_direct_gap_at": "zone-boundary point k = (0.5, 0.5, 0)", "band_gap_with_spin_orbit_eV": null}, "ground_state": {"method": "r²SCAN", "program": "dft", "energy_above_hull_meV_per_atom": 0, "band_gap_eV": 0.5, "magnetic_order": "ferromagnetic", "kind_of_order_is_decided_in_this_method": false}, "notes_on_the_results": {"notes": ["Both edges belong to the majority spin.", "The remaining notes are on the crystal's structure and ground state.", "Its Eu has a moment of about 6 μB, which marks it as trivalent, or nearly so. The real trivalent ion has no moment in its ground state, since its orbital moment, which is left out here, cancels its spin. r²SCAN also puts its one empty majority-spin 4f level at or just above the Fermi level, which closes any real gap or makes it far too narrow.", "The magnetic order is undecided, since the lowest states are too close to rank with confidence."]}, "run_times": {"this_property": ["HSE06 single point with band energies (68 atoms, 12 k-points, bands at 10 k-points, spin-polarised): 1.9 min on 32 vCPUs (AMD EPYC)."]}}